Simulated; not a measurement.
{"formula": "NaLaP2O7", "space_group": "Pnma", "property": "Bader charges", "method": {"name": "r²SCAN, with Bader's analysis of the density", "program": "our DFT code", "known_error": "In our tests on over 100 crystals, our DFT code's and VASP's mean charges of an element differed by 0.01 e in the median, and by about 0.3 e at most, in perchlorates, where our DFT code's match a calculation with all the electrons."}, "notes": ["Sites are numbered by element in the order of the structure's list, and are given only where an element's atoms differ by 0.05 e or more.", "A Bader charge is not an oxidation state: in a salt it's usually smaller, and in an alloy it also counts how the atoms share the space.", "Our own script averages the atoms' charges, and gives any maximum of the density on a bond between two like atoms of a non-metal or metalloid to those atoms.", "The remaining notes are on the crystal's structure and ground state.", "The gap in r²SCAN is typically 20 to 30% too narrow, by our tests."], "structure": {"cell": {"a": 8.654, "b": 5.324, "c": 12.733}, "sites": [["Na", "4c", 0.1203, 0.25, 0.0792], ["La", "4c", 0.1803, 0.25, 0.764], ["P", "4c", 0.0176, 0.25, 0.3194], ["P", "4c", 0.2681, 0.25, 0.4673], ["O", "4c", 0.0866, 0.25, 0.4362], ["O", "4c", 0.2697, 0.25, 0.5856], ["O", "4c", 0.3439, 0.25, 0.1746], ["O", "8d", 0.0735, 0.0094, 0.2659], ["O", "8d", 0.1583, 0.5148, 0.9216]], "relaxed_in": "r²SCAN", "starting_structure": "a calculated one from the Materials Project"}, "values": {"mean_charges_e": {"Na": 0.91, "La": 2.34, "P": 3.87, "O": -1.57}, "charges_of_unlike_sites_e": {"O1": -1.61, "O2": -1.56, "O3": -1.57, "O4": -1.56, "O5": -1.57}, "mean_basin_volumes_Å3": {"Na": 8.7, "La": 18.2, "P": 2.8, "O": 16.1}}, "ground_state": {"method": "r²SCAN", "program": "our DFT code", "energy_above_hull_meV_per_atom": 0, "magnetic_order": "none"}, "run_times": {"this_property": ["Our DFT code, r²SCAN single point with Bader charges (44 atoms, 60 k-points): 30 s on 16 vCPUs (AMD EPYC)."]}}